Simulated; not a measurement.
{"material": "amorphous Zr₈₀Hf₂₀ oxide", "nominal_atomic_percent": {"Hf": 6.67, "O": 66.67, "Zr": 26.67}, "how_its_cells_were_made": "The learned potential PET-MAD-S 1.6 cooled 6 melts of about 102 atoms (starting temperature 3300 to 4200 K) at 74 to 93 K/ps, with its pressure corrected to DFT's, to 45% of their starting temperature, and then to 300 K in a few ps. VASP, in r²SCAN+rVV10 without spin, then relaxed each glass's atoms and volume at 0 K. Springs kept the hot anions from pairing. So fast a quench leaves more disorder than a real glass has, and the composition may really crystallise or unmix.", "cell": "Number 3 of 6. One cell's values scatter about the glass's.", "atoms_in_the_cell": {"Hf": 6, "O": 66, "Zr": 27}, "structure": {"method": "A learned potential's quench, last relaxed in r²SCAN+rVV10 by our DFT code.", "cubic_cell_side_angstrom": 10.615, "positions_angstrom": {"Hf": [[0.0, 4.09, 7.04], [3.49, 2.13, 10.53], [3.75, 4.87, 8.16], [1.33, 2.67, 4.38], [9.58, 1.42, 2.24], [8.95, 4.17, 3.7]], "O": [[9.63, 5.86, 7.44], [0.04, 3.2, 2.67], [7.31, 5.3, 3.79], [0.39, 0.97, 3.81], [7.62, 2.91, 4.82], [1.71, 7.66, 6.06], [4.88, 8.25, 9.12], [4.23, 6.61, 1.49], [7.23, 7.63, 6.96], [1.59, 2.6, 6.45], [6.86, 2.14, 10.18], [5.22, 1.42, 1.32], [0.03, 2.77, 8.5], [3.46, 9.7, 3.25], [2.87, 2.83, 3.1], [8.37, 3.58, 7.65], [5.34, 3.22, 3.18], [2.86, 8.82, 0.53], [8.91, 4.46, 10.15], [10.52, 10.38, 1.49], [9.8, 8.58, 6.65], [6.84, 5.35, 6.19], [0.71, 7.79, 1.53], [8.59, 8.27, 1.21], [3.61, 9.71, 7.14], [9.24, 0.51, 8.81], [8.11, 2.91, 2.26], [3.9, 4.03, 6.16], [10.16, 3.46, 5.22], [3.1, 1.01, 4.97], [8.83, 0.39, 6.29], [8.87, 8.48, 4.09], [1.84, 3.16, 10.52], [4.59, 5.6, 4.11], [8.0, 0.21, 1.19], [1.98, 7.81, 8.91], [9.9, 2.15, 0.36], [1.76, 4.87, 4.3], [3.52, 5.82, 9.86], [8.53, 0.33, 3.72], [0.87, 10.15, 9.52], [6.57, 5.25, 0.98], [9.74, 8.08, 9.32], [5.72, 5.1, 8.79], [9.73, 6.01, 4.53], [1.01, 10.42, 6.29], [4.03, 2.94, 8.63], [9.74, 5.53, 1.97], [2.5, 1.03, 8.45], [2.65, 7.07, 3.48], [1.68, 5.33, 7.31], [6.49, 7.87, 3.78], [7.46, 6.76, 9.63], [0.99, 8.99, 3.89], [1.75, 5.32, 1.67], [4.3, 3.76, 0.84], [4.43, 0.32, 9.79], [4.26, 6.47, 7.04], [5.96, 0.22, 3.77], [5.78, 9.08, 1.52], [2.7, 0.82, 1.45], [6.44, 10.06, 6.7], [0.41, 5.89, 10.11], [7.45, 9.62, 9.49], [5.49, 2.09, 6.01], [4.23, 8.14, 5.18]], "Zr": [[2.99, 6.14, 5.44], [9.48, 9.76, 10.44], [5.51, 6.44, 10.37], [6.16, 10.55, 0.09], [5.84, 4.02, 5.01], [2.61, 9.48, 5.26], [5.18, 8.33, 7.11], [0.64, 6.56, 3.17], [2.95, 9.64, 9.17], [7.57, 9.34, 2.69], [4.6, 7.9, 3.05], [0.46, 7.29, 7.69], [3.58, 1.97, 6.82], [3.54, 4.7, 2.54], [9.11, 6.56, 0.19], [8.65, 2.55, 9.37], [0.56, 0.87, 7.97], [8.18, 9.47, 7.59], [6.37, 3.3, 1.3], [1.72, 9.69, 1.98], [7.86, 6.85, 4.95], [4.18, 1.15, 3.05], [7.06, 0.99, 5.28], [0.25, 4.02, 0.64], [2.11, 6.89, 0.2], [10.06, 9.97, 4.92], [7.61, 5.45, 8.02]]}}, "density": {"method": "The volume that VASP's r²SCAN+rVV10 gave after the learned potential's quench.", "known_error": "It was 4% from the measured density (root mean square) in 45 oxide glasses and dense films.", "g_per_cm3": 6.37}, "thermal_conductivity": {"method": "Calculated by the harmonic theory of Allen and Feldman, in r²SCAN+rVV10 without spin, by our plane-wave PAW DFT code. That relaxed the cell's atoms again at its volume, to 0.003 eV/Å, and found its force constants by perturbation theory, at 500 eV and Γ. They were interpolated to 4×4×4 wavevectors, with the long-ranged forces of the Born charges. A mode's diffusivity sums its couplings to the others by the heat flux, and we gave that sum's delta function a Gaussian's standard deviation of 1.2 meV, which is four spacings of the lower half of the modes. The modes have Bose–Einstein statistics, and the structure is frozen at every temperature. Anharmonicity, the long free paths of sound waves, any electrons' heat and a film's interfaces are left out.", "known_error": "It usually reads low, and it failed its check on films. For about 55 bulk oxide glasses at room temperature, it gave a median 0.8 of the measured value, and 0.65 to 1.1 for eight in ten. About a quarter of those were measured as diffusivities, which we multiplied by our own heat capacities. For 19 oxide and nitride films the median was 0.8 too, but that range was 0.5 to 1.6, and it predicted the changes between one laboratory's films no better than assuming none. In–Zn and In–Ga–Zn oxides read 0.45 to 0.75, and no oxide of Hf or Zr could be checked. Other temperatures are nearly unchecked, and the cold values can be much lower still, as Si₃N₄'s was at 100 K.", "at_300_k_w_per_m_k": 1.03, "along_x_y_and_z_at_300_k_w_per_m_k": [1.07, 1.01, 0.996], "by_temperature_w_per_m_k": {"100 K": 0.471, "150 K": 0.684, "200 K": 0.84, "250 K": 0.949, "300 K": 1.03, "400 K": 1.12, "500 K": 1.17, "600 K": 1.2}}, "dielectric_response": {"method": "Perturbation theory in r²SCAN+rVV10 by our DFT code, on a shifted 2×2×2 mesh, with the ions' part from the harmonic modes at Γ. One soft mode can dominate that part in a cell.", "known_error": "These weren't themselves checked against measurements. In 356 oxide cells both constants were a median 2% above those of a method in VASP, whose static constant erred by about 25% against measured oxides. That one was 1.6 to 1.8 times too high for five of nine films with much La or Zr, and only 0.4 to 0.6 of the four highest measured constants, those of Nb₂O₅, SrTa₂O₆, LaLuO₃ and a bismuth borate.", "electronic_dielectric_constant": 4.78, "static_dielectric_constant": 26.1, "mean_born_charges_e": {"Hf": 5.14, "O": -2.6, "Zr": 5.2}}, "run_times": ["r²SCAN+rVV10 relaxation, perturbation theory with a field and Allen–Feldman sums in our DFT code (99 atoms): 525 s on 16 vCPUs (AMD EPYC)."]}